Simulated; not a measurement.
{"formula": "Ba2NiPt3Sn4", "space_group": "P-4m2", "property": "Mössbauer parameters", "of": {"nucleus": "119Sn"}, "method": {"name": "r²SCAN", "program": "dft", "known_error": "In our tests its isomer shifts missed 27 measured ones by 0.12 mm/s on average, and its splittings were typically a quarter off, and too large for tin(II)."}, "notes": ["The parameters are for atoms at rest. Velocities are for the γ ray of 23.87 keV. The splitting has the sign of eQVzz, for the excited level's tabulated quadrupole moment Q of −132 mb (Stone, IAEA, INDC(NDS)-0833, 2021). A site's number counts its element's sites in the structure's order.", "The isomer shift is against CaSnO₃ or SnO₂, from the density at the nucleus by a straight line that is fitted to the measured shifts of 27 sites. How well it ranks similar crystals hasn't been tested.", "Spin–orbit coupling is left out, which can move the gradients at and beside Pt and Sn. In our tests it moved some heavy elements' by next to nothing, and Bi's in Bi₂Se₃ by over half.", "Where the asymmetry is near 1, the signs and Vzz's axis say little."], "structure": {"cell": {"a": 4.729, "c": 10.661}, "sites": [["Ba", "2g", 0, 0.5, 0.2444], ["Ni", "1a", 0, 0, 0], ["Pt", "1b", 0.5, 0.5, 0], ["Pt", "2g", 0, 0.5, 0.6274], ["Sn", "1c", 0.5, 0.5, 0.5], ["Sn", "1d", 0, 0, 0.5], ["Sn", "2g", 0, 0.5, 0.8852]], "relaxed_in": "r²SCAN", "starting_structure": "a calculated one from the Alexandria database"}, "values": {"sites": {"Sn1": {"isomer_shift_mm_per_s": 1.84, "quadrupole_splitting_mm_per_s": 0.86, "Vzz_1e21_V_per_m2": -10.4, "asymmetry": 0, "Vzz_axis": "along c"}, "Sn2": {"isomer_shift_mm_per_s": 1.83, "quadrupole_splitting_mm_per_s": 0.9, "Vzz_1e21_V_per_m2": -10.8, "asymmetry": 0, "Vzz_axis": "along c"}, "Sn3": {"isomer_shift_mm_per_s": 1.81, "quadrupole_splitting_mm_per_s": 0.08, "Vzz_1e21_V_per_m2": -0.9, "asymmetry": 0.81, "Vzz_axis": "along c (towards a neighbouring Pt)"}}, "mean_isomer_shift_mm_per_s": 1.82}, "ground_state": {"method": "r²SCAN", "program": "dft", "energy_above_hull_meV_per_atom": 32, "magnetic_order": "none"}, "notes_on_the_results": {"notes": ["At Sn3, a coarser mesh of k-points changes the quadrupole splitting by 0.01 mm/s.", "By Löwdin's projections, Sn1's valence shell holds 1.40 s and 2.64 p electrons, of which the p orbital along the axis of Vzz holds 0.98 electrons, and the two across it 0.83 each on average; Sn2's valence shell holds 1.40 s and 2.64 p electrons, of which the p orbital along the axis of Vzz holds 0.98 electrons, and the two across it 0.83 each on average; Sn3's valence shell holds 1.43 s and 2.82 p electrons, of which the p orbital along the axis of Vzz holds 0.96 electrons, and the two across it 0.93 each on average. These counts move charge from anions to cations, so they compare only between sites with like neighbours, and to about 0.03 electron. In our tests an imbalance of under 0.2 electron followed the gradient poorly. In a few test crystals an s electron was worth about +3.6 mm/s of shift, and a p electron −0.4."]}, "run_times": {"this_property": ["r²SCAN single point with electric field gradients (10 atoms, 1,620 k-points): 33 s on 16 vCPUs (AMD EPYC).", "r²SCAN single point with electric field gradients (10 atoms, 768 k-points): 52 s on 4 vCPUs (AMD EPYC).", "r²SCAN single point (10 atoms, 384 k-points): 46 s on 4 vCPUs (AMD EPYC).", "Together these used 15 vCPU-minutes."]}}